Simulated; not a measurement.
{"formula": "Zn3(TeO3)2Cl2", "space_group": "C2/m", "property": "electric field gradients and quadrupole couplings", "method": {"name": "r²SCAN+rVV10", "program": "dft", "known_error": "In our tests on 74 crystals, 83 quadrupole couplings of various elements lay typically 10% from the measured ones, and within 25% four times in five, though small ones can be far off."}, "notes": ["The gradients are for atoms at rest. Vzz is the tensor's principal value of largest size. A coupling is the size of eQVzz/h, for the isotope's tabulated quadrupole moment Q (Stone, IAEA, INDC(NDS)-0833, 2021). A site's number counts its element's sites in the structure's order.", "Spin–orbit coupling is left out, which can move the gradients at and beside Te. In our tests it moved some heavy elements' by next to nothing, and Bi's in Bi₂Se₃ by over half.", "The remaining notes are on the crystal's structure and ground state.", "The gap in r²SCAN+rVV10 is typically 20 to 30% too narrow, by our tests."], "caution": "Some of these results are doubtful; see the notes after them.", "values": {"sites": {"Zn1": {"Vzz_1e21_V_per_m2": 13.3, "asymmetry": 0.4, "isotope": "67Zn", "quadrupole_coupling_size_MHz": 39.1, "highest_NQR_line_MHz": 11.4}, "Zn2": {"Vzz_1e21_V_per_m2": 7.04, "asymmetry": 0.92, "isotope": "67Zn", "quadrupole_coupling_size_MHz": 20.8, "highest_NQR_line_MHz": 5.57}, "Te": {"Vzz_1e21_V_per_m2": -45.6, "asymmetry": 0.19}, "Cl": {"Vzz_1e21_V_per_m2": 5.25, "asymmetry": 0.03, "Vzz_axis": "towards a neighbouring Zn", "isotope": "35Cl", "quadrupole_coupling_size_MHz": 10.4, "highest_NQR_line_MHz": 5.18}, "O1": {"Vzz_1e21_V_per_m2": 11.2, "asymmetry": 0.51, "isotope": "17O", "quadrupole_coupling_size_MHz": 6.91, "highest_NQR_line_MHz": 1.98}, "O2": {"Vzz_1e21_V_per_m2": 10.5, "asymmetry": 0.7, "isotope": "17O", "quadrupole_coupling_size_MHz": 6.52, "highest_NQR_line_MHz": 1.81}}}, "structure": {"cell": {"a": 9.338, "b": 6.47, "c": 7.762, "beta": 109.85}, "sites": [["Zn", "2a", 0, 0, 0], ["Zn", "4i", 0.4249, 0, 0.1499], ["Te", "4i", 0.1575, 0, 0.7232], ["Cl", "4i", 0.2764, 0, 0.3455], ["O", "4i", 0.3614, 0, 0.8679], ["O", "8j", 0.0835, 0.1933, 0.8552]], "relaxed_in": "r²SCAN+rVV10", "starting_structure": "a calculated one from the Open Quantum Materials Database"}, "ground_state": {"method": "r²SCAN+rVV10", "program": "dft", "energy_above_hull_meV_per_atom": 46, "magnetic_order": "none"}, "notes_on_the_results": {"notes": ["By Löwdin's projections, Cl's p orbital along the axis of Vzz holds 1.84 electrons, and the two across it 1.92 each on average. These counts move charge from anions to cations, so they compare only between sites with like neighbours, and to about 0.03 electron. In our tests an imbalance of under 0.2 electron followed the gradient poorly.", "Where the asymmetry is near 1, Vzz's sign and axis say little."]}, "run_times": {"this_property": ["r²SCAN+rVV10 single point with electric field gradients (13 atoms, 192 k-points): 10 s on 16 vCPUs (Intel Xeon).", "r²SCAN+rVV10 single point (13 atoms, 192 k-points): 15 s on 16 vCPUs (Intel Xeon).", "Together these used 6.7 vCPU-minutes."]}}